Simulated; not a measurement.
{"formula": "CsYI4", "space_group": "C2/c", "property": "relaxed structure and formation energy", "method": {"name": "r²SCAN+rVV10", "program": "our DFT code"}, "notes": ["The values with spin–orbit coupling rest on a further run, with no atom moved. All the others leave it out. In our tests on six compounds, our DFT code and VASP differed by 0.01 eV per atom on average in the coupling's effect on the formation energy.", "The hull is built from a list of measured and predicted phases of these elements, in the same method. Most of those were relaxed by a learned potential and then loosely by DFT, which in a few left the potential's cell as it was.", "In our tests the cohesive energies of 22 transition metals missed by 0.4 eV per atom on average, and a compound carries its elements' errors in proportion.", "A label such as I1 counts that element's sites, in the structure's order.", "The formation energy is relative to bcc Cs, hcp Y (ferromagnetic in r²SCAN+rVV10, unlike the real metal; the moments lower that metal by about 40 meV per Y atom) and solid I₂.", "The gap of a halide in r²SCAN+rVV10 is typically 25 to 35% too narrow, by our tests.", "With spin–orbit coupling a gap in r²SCAN+rVV10 is usually too narrow, so it needn't be nearer the real one than the gap without."], "caution": "Some of these results are doubtful; see the notes after them.", "values": {"formation_energy_eV_per_atom": -1.638, "energy_above_hull_meV_per_atom": 70, "cohesive_energy_eV_per_atom": 3.46, "band_gap_eV": 3.35, "gap_is_direct": false, "least_direct_gap_eV": 3.45, "density_g_per_cm3": 3.54, "volume_Å3_per_atom": 57.04, "magnetic_order": "none", "formation_energy_with_spin_orbit_eV_per_atom": -1.621, "band_gap_with_spin_orbit_eV": 3.1, "least_direct_gap_with_spin_orbit_eV": 3.31, "dimensions_of_bonding": 3, "is_polar": false, "nearest_neighbours_Å": {"Y–I": 2.95, "Cs–I": 3.72}, "neighbours": {"Cs": "6 I (2 at 3.72, 2 at 3.79 and 2 at 4.11 Å)", "Y": "6 I (2 at 2.95, 2 at 3.07 and 2 at 3.09 Å) [YI₆ octahedron, angles 86 to 95°]", "I1": "2 Y at 3.07 and 3.09 Å (94° apart) and 1 Cs at 4.11 Å", "I2": "1 Y at 2.95 Å and 2 Cs at 3.72 and 3.79 Å"}, "lowest_mixture_of_other_formulas": [{"formula": "Cs3Y2I9", "space_group": "R-3c", "share_of_atoms": 0.778, "formation_energy_eV_per_atom": -1.732, "structure_is_by_analogy": true}, {"formula": "YI3", "space_group": "R-3", "share_of_atoms": 0.222, "formation_energy_eV_per_atom": -1.624, "structure_is_from": "the Materials Project"}], "energy_above_that_mixture_meV_per_atom": 70}, "structure": {"cell": {"a": 11.847, "b": 16.198, "c": 7.7, "beta": 112.11}, "sites": [["Cs", "4e", 0, 0.2154, 0.25], ["Y", "4e", 0, 0.5724, 0.25], ["I", "8f", 0.1524, 0.4333, 0.1719], ["I", "8f", 0.1745, 0.3037, 0.7221]], "relaxed_in": "r²SCAN+rVV10", "before_relaxation": {"source": "a calculated one from the Alexandria database", "space_group": "C2/c", "cell": {"a": 11.587, "b": 17.906, "c": 7.934, "beta": 105.96}, "sites": [["Cs", "4e", 0, 0.2469, 0.25], ["Y", "4e", 0, 0.5665, 0.25], ["I", "8f", 0.1499, 0.4419, 0.1369], ["I", "8f", 0.1731, 0.3183, 0.7025]]}}, "notes_on_the_results": {"notes": ["DFT reaches this structure both by itself and after a learned potential has taken the relaxation's first steps. No distortion of lower symmetry was looked for, except any that an order of spins or orbitals brings, so the crystal may be unstable against one.", "The crystal's relaxation moved far from the starting structure.", "Through its 6 I, Y shares edges with 2 Y. That count leaves out Cs.", "The Cs₃Y₂I₉ in the mixture lies 2 meV per atom below a measured form, which is in space group P6_3/mmc (COD 4344299).", "No moments survive from a start with parallel spins.", "The band gap is indirect, from Γ to a point near k = (0.8, 0, −0.55). The least direct gap lies at a point near k = (0.02, 1, 0.41). Here k is in the reciprocal axes of the conventional cell."], "on_the_method": {"known_error": "On compounds with a large volume per atom in our tests, it missed measured formation enthalpies by 0.06 eV per atom and volumes by 1.7% on average. Its competing phases and elements may have used any of our builds. Put on one zero, their energies agreed within 0.13 meV per atom in nine of ten, but about one magnetic run in fifty ended in another state."}}, "run_times": {"relaxation_and_ground_state": ["The learned potential PET-MAD, first guess at the structure, which DFT may not use (12 atoms): 12 s on 4 vCPUs (Intel Xeon).", "Our DFT code, r²SCAN+rVV10 single point, 3 runs (12 atoms): from 17 s (12 k-points) to 44 s (16 k-points, spin-polarised) on 4 vCPUs (Intel Xeon), summing to 97 s.", "Our DFT code, r²SCAN+rVV10 relaxation, 5 runs (12 atoms): from 5 s (18 k-points, 2 steps) to 16 s (16 k-points, 9 steps) on 16 vCPUs (AMD EPYC), summing to 43 s.", "Our DFT code, r²SCAN+rVV10 single point with band energies, 2 runs (12 atoms, 18 k-points): 11 s (bands at 61 k-points) and 11 s (bands at 31 k-points) on 16 vCPUs (AMD EPYC).", "Our DFT code, r²SCAN+rVV10 single point with band energies (12 atoms, 18 k-points, bands at 11 k-points): 37 s on 4 vCPUs (Intel Xeon).", "Our DFT code, r²SCAN+rVV10+SOC single point with band energies, 2 runs (12 atoms, 12 k-points): 26 s (with a search for the band edges over many further k-points) and 41 s (bands at 13 k-points) on 16 vCPUs (Intel Xeon).", "Together these used 45 vCPU-minutes."]}}